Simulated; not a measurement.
{"formula": "ScRhF6", "space_group": "R-3", "property": "band gap", "method": {"name": "HSE06, without phonons or spin–orbit coupling, but for the values that name the coupling", "program": "dft", "known_error": "In our tests on 13 compounds of Ru, Rh or Os without moments, to which it gave under 2.3 eV, HSE06's gap was always wider than the measured one, by 0.35 eV on average."}, "notes": ["If this gap lies between the filled and the empty d levels of Rh, excitations within that shell can absorb light far below it.", "The change that spin–orbit coupling makes to the gap is from HSE06 made self-consistent with it.", "Coordinates of k are in the reciprocal axes of the conventional cell."], "structure": {"cell": {"a": 5.121, "c": 13.945}, "sites": [["Sc", "3a", 0, 0, 0], ["Rh", "3b", 0, 0, 0.5], ["F", "18f", 0.0053, 0.3712, 0.2494]], "relaxed_in": "r²SCAN", "starting_structure": "a calculated one, made by putting other elements into a structure from the Materials Project or the Crystallography Open Database and relaxing it with the learned potential PET-OMat"}, "values": {"band_gap_eV": 4.32, "gap_type": "direct", "valence_top_at": "zone-boundary point k = (0, 0.5, 1)", "conduction_bottom_at": "zone-boundary point k = (0, 0.5, 1)", "least_direct_gap_eV": 4.32, "band_gap_with_spin_orbit_eV": 4.2, "gap_type_with_spin_orbit": "indirect", "valence_top_with_spin_orbit_at": "zone-boundary point k = (0, 0, 1.5)", "least_direct_gap_with_spin_orbit_eV": 4.27}, "ground_state": {"method": "r²SCAN", "program": "dft", "energy_above_hull_meV_per_atom": 22, "band_gap_eV": 2.42, "magnetic_order": "none"}, "notes_on_the_results": {"notes": ["The valence bands are as high at a point near k = (0.45, −0.3, 1.13), to within 0.01 eV."]}, "run_times": {"this_property": ["HSE06 single point with band energies (8 atoms, 98 k-points, bands at 3 k-points): 27 s on 16 vCPUs (Intel Xeon).", "r²SCAN+SOC single point with band energies (8 atoms, 4×4×4 k-mesh, with a search for the band edges): 48 s on 16 vCPUs (Intel Xeon).", "HSE06+SOC single point with band energies (8 atoms, 98 k-points, bands at 3 k-points): 2.2 min on 16 vCPUs (AMD EPYC).", "Together these used 55 vCPU-minutes."]}}